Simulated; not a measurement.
{"formula": "Ti4Nb3Sn", "space_group": "P4/mmm", "property": "plasma frequency and Fermi velocity", "method": {"name": "r²SCAN", "program": "The DFT code and BoltzTraP2 26.3.1", "known_error": "In our tests on 28 metals, its plasma frequencies missed the measured ones by 13% in the median and were mostly too high, most of all in the magnets Fe and FeSn, at 1.7 and 2.6 times the measured."}, "notes": ["BoltzTraP2 interpolated the bands from 356 irreducible k-points. The sums over the Fermi surface are at 300 K, without spin–orbit coupling. The plasma frequency is Drude's, unscreened. All electrons are taken to have one mean free path λ, which isn't calculated. Correlations that make electrons heavier are left out.", "These are the figures of the magnetic order that is given, and can change much with that order.", "The remaining notes are on the crystal's structure and ground state.", "r²SCAN can give a metal moments that are too large, or that the real one lacks, and can choose the wrong order."], "structure": {"cell": {"a": 4.646, "c": 6.62}, "sites": [["Ti", "4i", 0, 0.5, 0.2386], ["Nb", "1a", 0, 0, 0], ["Nb", "1b", 0, 0, 0.5], ["Nb", "1c", 0.5, 0.5, 0], ["Sn", "1d", 0.5, 0.5, 0.5]], "relaxed_in": "r²SCAN", "starting_structure": "a calculated one from the Alexandria database"}, "values": {"plasma_frequency_eV": 3.04, "rms_fermi_velocity_1e5_m_per_s": 2.9, "resistivity_times_mean_free_path_1e-16_ohm_m2": 16.8, "lowest_plasma_frequency_eV": 2.5, "highest_plasma_frequency_eV": 3.27, "resistivity_times_mean_free_path_along_best_axis_1e-16_ohm_m2": 14.6, "resistivity_times_mean_free_path_along_worst_axis_1e-16_ohm_m2": 23.7}, "ground_state": {"method": "r²SCAN", "program": "dft", "energy_above_hull_meV_per_atom": 49, "magnetic_order": "antiferromagnetic"}, "notes_on_the_results": {"notes": ["The plasma frequency is 3.27 eV in the ab plane and 2.50 along c, with a root mean square of 3.04. On their own k-mesh, these sums have 0.75 states per eV and atom at the Fermi level.", "The resistivity times λ is 14.6 × 10⁻¹⁶ Ω m² in the ab plane and 23.7 along c, with a harmonic mean of 16.8."]}, "run_times": {"this_property": ["r²SCAN single point with band energies, 5 runs (8 atoms, 640 k-points, spin-polarised): from 15 s (bands at 60 k-points) to 36 s (bands at 320 k-points) on 16 vCPUs (AMD EPYC), summing to 2.2 min.", "BoltzTraP2, band interpolation and Boltzmann transport, 3 runs (8 atoms, 14 bands): from 6 s (60 irreducible k-points) to 8 s (356 irreducible k-points) on 4 vCPUs (AMD EPYC), summing to 20 s.", "Together these used 37 vCPU-minutes."]}}